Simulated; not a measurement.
{"formula": "Sr2ScGaO5", "space_group": "Ima2", "property": "surface energy and band edges", "of": {"face": "(1 1 0)", "terminations": ["half a plane of O, with O at 0.13 Å beneath it as cut", "half a plane of O, with SrO at 0.96 Å beneath it as cut"]}, "method": {"name": "r²SCAN on a slab", "program": "dft"}, "notes": ["The cut leaves half of one plane on each side, and a face that ends in a whole plane can have very different values.", "The cut breaks 15.1 Sr–O (2.50 to 2.71 Å), 4.3 Sc–O (2.07 Å) and 2.2 Ga–O (1.82 Å) bonds per nm², for the two new faces together.", "The slab's two sides differ, so its energy and stress are their means, and any pair of numbers is in the order of the terminations.", "The slab is bare and stoichiometric. A learned potential (PET-OMat) chose its cut.", "The remaining notes are on the crystal's structure and ground state.", "The gap in r²SCAN is typically 20 to 30% too narrow, by our tests."], "caution": "Some of these results are doubtful; see the notes after them.", "structure": {"cell": {"a": 15.112, "b": 5.925, "c": 5.697}, "sites": [["Sr", "8c", 0.1116, 0.0205, 0], ["Sc", "4a", 0, 0, 0.4937], ["Ga", "4b", 0.25, 0.5722, 0.0238], ["O", "4b", 0.25, 0.6592, 0.3447], ["O", "8c", 0.012, 0.7465, 0.2459], ["O", "8c", 0.1441, 0.0663, 0.4721]], "relaxed_in": "r²SCAN", "starting_structure": "a calculated one from the Materials Project", "slab": {"atoms": 54, "thickness_A": 16.5, "surface_cell": {"a": 5.7, "b": 8.6, "gamma": 70.7}}}, "values": {"mean_surface_energy_J_per_m2": null, "ionisation_energy_eV": null, "electron_affinity_eV": null}, "ground_state": {"method": "r²SCAN", "program": "dft", "energy_above_hull_meV_per_atom": 0, "magnetic_order": "none"}, "notes_on_the_results": {"notes": ["As cut, the slab has an electric field inside, from a polar cut or from charge that passes between its sides, and it wasn't relaxed. Another termination of this face needn't have one. Such a field tilts a slab's levels, and makes its energy depend on its thickness. So its figures are unreliable, and none is given as a value."], "on_the_method": {"known_error": "None applies, since it gives no value."}}, "run_times": {"this_property": ["The learned potential PET-OMat, first guess at the structure, which DFT may not use (18 atoms): 13 s on 4 vCPUs (AMD EPYC).", "The learned potential PET-OMat, screening and relaxations of candidate slabs, 6 runs (at most 128 atoms): from 2.3 min (1 face) to 5.3 min (12 faces) on 16 vCPUs, summing to 18 min.", "r²SCAN single point, 17 runs: from 13 s (36 atoms, 30 k-points) to 9.1 min (108 atoms, 35 k-points, cell with vacuum) on 16 vCPUs (AMD EPYC), summing to 33 min.", "r²SCAN single point, 6 runs (18 atoms): from 15 s (4×4×4 k-mesh) to 2.1 min (784 k-points) on 4 vCPUs, summing to 4.0 min.", "r²SCAN relaxation in a fixed cell, 2 runs (4 k-points, cell with vacuum): 54 s (72 atoms, 6 steps) and 96 s (108 atoms, 7 steps) on 16 vCPUs (AMD EPYC).", "r²SCAN single point with band energies (108 atoms, 6 k-points, bands at 17 k-points, cell with vacuum): 2.9 min on 16 vCPUs (AMD EPYC).", "r²SCAN single point with band energies, 2 runs (18 atoms, 32 k-points, bands at 1 k-point): 21 to 22 s each on 4 vCPUs (Intel Xeon).", "HSE06 single point (18 atoms, 32 k-points): 29 s on 16 vCPUs (AMD EPYC).", "HSE06 single point (72 atoms, 4 k-points, cell with vacuum): 52 min on 16 vCPUs (AMD EPYC).", "Together these used 29 vCPU-hours.", "These runs were for 6 cuts of its faces together."]}}